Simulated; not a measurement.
{"formula": "Ba2Al7Si", "space_group": "P-4m2", "property": "optical response and colour of a metal", "method": {"name": "r²SCAN", "program": "dft", "known_error": "In our tests on 21 metals, its reflectance near 633 nm missed the measured one by 4 percentage points in the median, but by 19 to 28 in copper, TiN and AuAl₂, and in an earlier test by 38 in VN."}, "notes": ["The spectrum is that of independent particles, without local fields or spin–orbit coupling. The free electrons' damping isn't calculated, but taken as 0.1 eV. The transitions between bands are smeared by 0.1 eV, and their lifetimes, which would smooth peaks and dips, are left out.", "A reflectance is a flat surface's at normal incidence, and the colour is that of its mirror reflection in daylight. They and ε are means over polarisations. The film is free-standing and has that mean ε, and the sunlight is AM1.5G. The sphere is far smaller than the wavelength, and a value for a range is a mean over photon energy.", "The lowest plasmon is taken as the first energy at which ε₁ rises through zero with an ε₂ under 2, or under 5 if that zero is sharp. The strongest peak of energy loss can lie far higher. Over 8 eV ε₁ often grazes zero, so the plasmon can be many eV wide, and another zero could have counted. Its energy hasn't been tested against measurement."], "structure": {"cell": {"a": 4.599, "c": 11.025}, "sites": [["Ba", "2g", 0, 0.5, 0.2549], ["Al", "1a", 0, 0, 0], ["Al", "1b", 0.5, 0.5, 0], ["Al", "1c", 0.5, 0.5, 0.5], ["Al", "2g", 0, 0.5, 0.6221], ["Al", "2g", 0, 0.5, 0.868], ["Si", "1d", 0, 0, 0.5]], "relaxed_in": "r²SCAN", "starting_structure": "a calculated one from the Alexandria database"}, "values": {"unscreened_plasma_energy_of_free_electrons_eV": 4.28, "least_unscreened_plasma_energy_over_polarisations_eV": 1.37, "polarisation_of_plasmon_and_onset": "across c", "lowest_plasmon_eV": 12.12, "interband_onset_eV": null, "reflectance_percent": {"450 nm": 63, "550 nm": 61, "633 nm": 59, "650 nm": 58}, "permittivity_at_633_nm": {"ε1": 3.1, "ε2": 30}, "interband_ε2": {"0.5 eV": 31, "0.75 eV": 28, "1 eV": 24, "1.25 eV": 24, "1.5 eV": 26, "2 eV": 30, "3 eV": 17, "5 eV": 4.4}, "colour_CIELAB": {"L*": 82, "a*": -1, "b*": -2, "C*": 3}, "sunlight_absorbed_by_an_opaque_piece_percent": 39, "daylight_through_a_10_nm_film_percent": 14, "width_of_hyperbolic_range_eV": 0.03, "absorption_of_a_small_sphere_in_water_um2_per_um3": {"400 to 700 nm": 10, "700 to 1350 nm": 4.4}, "mean_interband_ε2_from_800_to_2500_nm": 26}, "ground_state": {"method": "r²SCAN", "program": "dft", "energy_above_hull_meV_per_atom": 46, "magnetic_order": "none"}, "notes_on_the_results": {"notes": ["The free electrons' plasma energy is 4.28 eV (5.1 across c and 1.4 along c). The plasmon is given for light polarised across c, where the crystal conducts best. That polarisation's ε₁ first rises through zero at 1.42 eV, but with an ε₂ of 25 that is too damped to count as a plasmon. The lowest zero that is sharp, or has little loss, is the plasmon at 12.12 eV.", "Up to 8 eV, the mean ε₂ of the transitions between bands has a local peak of 30 at 2.0 eV. For light polarised across c, the ε₂ of the transitions between bands is already over 1 at 0.3 eV, the lowest energy that is looked at, so no onset is given. A clear window, in which it stays under 1 just above the plasmon, is looked for only where the plasmon lies under 5 eV.", "At 633 nm, depending on the polarisation, it reflects 60% across c and 57% along c, a contrast of 3 points.", "The absorption of a small sphere of it in water has no strong, clear peak between 0.5 and 5 eV, but rises to 97 μm² per μm³ by 5 eV. The sphere's plasmon needs ε₁ near −3.5 and a small ε₂.", "From 0.3 eV, the lowest energy that is looked at, to 1.41 eV, ε₁ is negative for one polarisation and positive for another, and that is the widest of several such stretches. But to count as hyperbolic it has to be larger in size than ε₂ in both, and no such range is 0.05 eV wide. Within that stretch it comes nearest at 0.60 eV, where ε is −53 + 49i across c and 21 + 20i along c."]}, "run_times": {"this_property": ["r²SCAN single point with independent-particle optics (10 atoms, 256 k-points, 128-point k-mesh for the optics, 100 bands, k·p interpolation between the k-points): 70 s on 4 vCPUs (AMD EPYC)."]}}